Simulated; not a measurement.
{"formula": "Ni3P", "space_group": "I-4", "property": "the elastic constants, and the bulk, shear and Young's moduli", "method": {"name": "small strains, starting from the crystal as relaxed in r²SCAN+D3", "program": "our DFT code", "run_in": "r²SCAN+D3", "as_run": ["Our DFT code strained the relaxed crystal, in r²SCAN+D3."], "in_general": "The cell is strained slightly along each independent direction, its atoms are relaxed, and the elastic constants are read from the stresses, in the ground state's own method and magnetic order. The moduli are Hill's means for a dense polycrystal at 0 K. They say how a perfect crystal gives at first, and nothing of when it yields or breaks. Our DFT code, VASP or ABINIT gives the forces and stresses, and our own scripts fit the constants to them. Outside our DFT code they also relax the atoms, and they correct VASP's stress for its cutoff."}, "notes": ["Our DFT code strained the relaxed crystal, in r²SCAN+D3."], "structure": {"cell": {"a": 8.818, "c": 4.306}, "sites": [["Ni", "8g", 0.0327, 0.1345, 0.2267], ["Ni", "8g", 0.0767, 0.6118, 0.0088], ["Ni", "8g", 0.1679, 0.7203, 0.4945], ["P", "8g", 0.0485, 0.2149, 0.7306]], "relaxed_in": "r²SCAN+D3", "starting_structure": "a measured one from the Crystallography Open Database"}, "values": {"bulk_modulus_in_GPa": 228, "shear_modulus_in_GPa": 68, "Young's_modulus_in_GPa": 185}, "notes_on_the_results": {"notes": ["Elastic constants in GPa (atoms relaxed under strains of about 2%, x along a and y in the plane of a and b): C₁₁ = 297, C₁₂ = 200, C₁₃ = 187, C₃₃ = 313, C₄₄ = 73.1, C₆₆ = 87.3, C₁₆ = −2.8.", "A polycrystal, by Hill's mean: bulk modulus 228 GPa, shear modulus 67.6 GPa, Young's modulus 185 GPa, Poisson's ratio 0.37."]}, "run_times": {"this_calculation": ["Our DFT code, r²SCAN+D3 relaxation in a fixed cell for the elastic constants, 4 runs (16 atoms, 14×14×14 k-mesh, 5 steps): 13 to 67 min each on 16 vCPUs, summing to 2.5 h."]}}